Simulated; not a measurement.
{"formula": "CaCo(AsO4)F", "space_group": "C2/c", "property": "altermagnetism and spin splitting", "method": {"name": "r²SCAN+U (U = 2.3 eV on Co)", "program": "dft", "known_error": "Its classing of a given order agreed with a second analysis for all 137 antiferromagnets in our tests, so it is as sure as the calculated order and structure."}, "notes": ["The remaining notes are on the crystal's structure and ground state.", "In our tests on oxides, the gap in r²SCAN with a U missed measured ones by 0.5 eV on average, and was about as often too wide as too narrow.", "r²SCAN+U can choose the wrong magnetic order, or give one to a crystal that really has none."], "structure": {"cell": {"a": 6.726, "b": 9.038, "c": 7.147, "beta": 114.42}, "sites": [["Ca", "4e", 0, 0.3366, 0.25], ["Co", "4a", 0, 0, 0], ["As", "4e", 0, 0.6808, 0.25], ["O", "8f", 0.116, 0.2157, 0.6241], ["O", "8f", 0.1771, 0.4367, 0.9254], ["F", "4e", 0, 0.0918, 0.25]], "relaxed_in": "r²SCAN+U (U = 2.3 eV on Co)", "starting_structure": "a calculated one from the Open Quantum Materials Database"}, "values": {"is_altermagnet": false, "largest_spin_moment_within_a_sphere_μB": 2.59, "best_other_order_less_best_altermagnet_meV_per_magnetic_atom": -1.9}, "ground_state": {"method": "r²SCAN+U", "program": "dft", "energy_above_hull_meV_per_atom": 0, "magnetic_order": "antiferromagnetic"}, "notes_on_the_results": {"notes": ["In the calculated order, spins are opposed in all of the Co–Co pairs at 3.57 Å. The real crystal's pattern can be another.", "It isn't an altermagnet, since a translation takes one spin's atoms to the other's, which makes the two spins' bands the same at every k-point. Of the orders that were searched, the best altermagnet lies 1.9 meV per Co higher. That compares the best order of each sort on the structure and k-points of the search's rougher runs, and so leaves out what each gains by relaxing."]}}